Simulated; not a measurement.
{"material": "GaS on SiH", "family": "stacked monolayers of unlike semiconductors", "design": {"first": "SiH", "second": "GaS"}, "what": "The band offsets of one monolayer on another. The barrier for an electron is the second sheet's conduction edge less the first's, and for a hole the first's valence edge less the second's. Where a sheet's two faces are of different elements, the one named last faces the other sheet. A polar sheet's free structure may be given either way up. No sheet's stability was tested. Structures are Cartesian, in Å.", "method": "Each free sheet is relaxed in r²SCAN+rVV10 within its structure type, after a rough relaxation in PBEsol. Its band edges against the vacuum are HSE06's, with r²SCAN's shift by spin–orbit coupling. A slightly strained common cell, relaxed in r²SCAN+rVV10, adds the dipole that joining makes. It stands for a twisted or incommensurate stack, on which the spacing and binding depend. The sheets' mixing of states and screening of each other are left out, as are excitons, and an alloy is one ordered cell. All is in VASP, without spin polarisation.", "check_against_measurements": {"summary": "No barrier for electrons was scored against a measurement in this family. Five between dichalcogenides of Mo, W or Pt were missed by 0.07 eV on average (Baranowski 2017, Li 2021, Catanzaro 2023, Zhao 2024, Zhang 2025). The one that was found for another sheet, from MoS₂ into BN, is converted from two measurements for holes that disagree (Xing 2020, Huberich 2026), and the calculation is 1.3 eV under their mean. The barrier for holes failed its check, mostly through doubtful measurements that it missed by up to 2.8 eV, as from WSe₂ into SnS₂ (Zribi 2019). It was 0.4 to 0.5 eV too small into BN from three dichalcogenides (Ulstrup 2019, Sushko 2020, Magorrian 2022), and 0.4 too large from MoSe₂ into PbI₂ (Xiao 2020). From WS₂ into GaS it is 0.97 eV, against 0.58 for stoichiometric GaS and 0.92 for a sulphur-poor film (Lu 2021). The least change below is a guess from those misses. No binding energy was checked.", "properties": {"barrier for electrons": {"bar": "unchecked", "least_change_taken_as_resolved": "0.6 eV"}}, "failed": {"barrier for holes": "an error in a change of 1.12 eV, against a bar of 0.35 and 1.07 for predicting no change, mostly through three doubtful measurements among nine"}}, "first": {"name": "SiH", "formula": "SiH", "structure_type": "a honeycomb capped on both sides", "edges_against_the_facing_vacuum_eV": {"r2SCAN": {"valence": -5.288, "conduction": -2.831}, "HSE06": {"valence": -5.566, "conduction": -2.642}, "HSE06_with_spin_orbit_shift": {"valence": -5.55, "conduction": -2.643}}, "edges_in_this_cell's_zone": ["Γ", "M"], "gap_eV": 2.907, "least_direct_gap_eV": 3.195, "vacuum_rise_from_far_to_facing_side_eV": -0.0, "before_relaxing": {"symbols": ["H", "Si", "Si", "H"], "cell": [[3.7074, 0.0, 0.0], [-1.8537, 3.210703, 0.0], [0.0, 0.0, 17.428893]], "positions": [[0.0, 0.0, 7.0], [0.0, 0.0, 8.42], [-0.0, 2.140468, 9.008893], [-0.0, 2.140468, 10.428893]]}, "relaxed": {"symbols": ["H", "Si", "Si", "H"], "cell": [[3.856507, 0.0, 0.0], [-1.928253, 3.339833, 0.0], [0.0, 0.0, 17.708693]], "positions": [[0.0, 0.0, 7.0], [0.0, 0.0, 8.491607], [0.0, 2.226555, 9.217086], [0.0, 2.226555, 10.708693]]}}, "second": {"name": "GaS", "formula": "GaS", "structure_type": "like GaSe, with pairs of bonded cations", "edges_against_the_facing_vacuum_eV": {"r2SCAN": {"valence": -6.477, "conduction": -3.628}, "HSE06": {"valence": -6.811, "conduction": -3.51}, "HSE06_with_spin_orbit_shift": {"valence": -6.807, "conduction": -3.509}}, "edges_in_this_cell's_zone": ["0.34 Å⁻¹ from Γ", "M"], "gap_eV": 3.297, "least_direct_gap_eV": 3.82, "vacuum_rise_from_far_to_facing_side_eV": 0.0, "before_relaxing": {"symbols": ["S", "Ga", "Ga", "S"], "cell": [[3.4958, 0.0, 0.0], [-1.7479, 3.027452, 0.0], [0.0, 0.0, 18.517846]], "positions": [[0.0, 2.018301, 7.0], [0.0, 0.0, 8.038923], [0.0, 0.0, 10.478923], [0.0, 2.018301, 11.517846]]}, "relaxed": {"symbols": ["S", "Ga", "Ga", "S"], "cell": [[3.574396, 0.0, 0.0], [-1.787198, 3.095518, 0.0], [0.0, 0.0, 18.595889]], "positions": [[-0.0, 2.063679, 7.0], [-0.0, 0.0, 8.078039], [-0.0, 0.0, 10.51785], [-0.0, 2.063679, 11.595889]]}}, "alignment": "type II, with electrons in GaS and holes in SiH, 2.04 eV apart", "barriers_from_first_into_second_eV": {"electron": -0.872, "hole": 1.262}, "stack": {"principal_strains": [[0.0258, 0.0258], [-0.0239, -0.0239]], "spacing_A": 2.754, "rigid_binding_meV_per_A2": 8.25, "rise_of_second_sheet_by_the_dipole_eV": -0.005, "before_relaxing": {"symbols": ["H", "Si", "Si", "H", "H", "Si", "Si", "H", "H", "Si", "Si", "H", "H", "Si", "Si", "H", "H", "Si", "Si", "H", "H", "Si", "Si", "H", "H", "Si", "Si", "H", "S", "Ga", "Ga", "S", "S", "Ga", "Ga", "S", "S", "Ga", "Ga", "S", "S", "Ga", "Ga", "S", "S", "Ga", "Ga", "S", "S", "Ga", "Ga", "S", "S", "Ga", "Ga", "S", "S", "Ga", "Ga", "S", "S", "Ga", "Ga", "S"], "cell": [[10.466501, 0.0, 0.0], [-5.233252, 9.064256, 0.0], [0.0, 0.0, 25.085582]], "positions": [[6.728465, 1.294894, 7.0], [6.728465, 1.294894, 8.491607], [4.485644, 0.863262, 9.217086], [4.485644, 0.863262, 10.708693], [5.980857, 5.179575, 7.0], [5.980857, 5.179575, 8.491607], [3.738036, 4.747943, 9.217086], [3.738036, 4.747943, 10.708693], [2.990429, 2.589787, 7.0], [2.990429, 2.589787, 8.491607], [0.747607, 2.158156, 9.217086], [0.747607, 2.158156, 10.708693], [0.0, 0.0, 7.0], [0.0, 0.0, 8.491607], [2.990428, 8.632624, 9.217086], [2.990428, 8.632624, 10.708693], [2.242821, 6.474468, 7.0], [2.242821, 6.474468, 8.491607], [-0.0, 6.042837, 9.217086], [-0.0, 6.042837, 10.708693], [-0.747608, 3.884681, 7.0], [-0.747608, 3.884681, 8.491607], [7.476072, 3.45305, 9.217086], [7.476072, 3.45305, 10.708693], [-1.495215, 7.769362, 7.0], [-1.495215, 7.769362, 8.491607], [-3.738037, 7.337731, 9.217086], [-3.738037, 7.337731, 10.708693], [-1.434417, 5.205697, 18.085582], [-3.178834, 6.212837, 17.007543], [-3.178834, 6.212837, 14.567732], [-1.434417, 5.205697, 13.489693], [2.054417, 5.205697, 18.085582], [0.309999, 6.212837, 17.007543], [0.309999, 6.212837, 14.567732], [2.054417, 5.205697, 13.489693], [5.54325, 5.205697, 18.085582], [3.798833, 6.212837, 17.007543], [3.798833, 6.212837, 14.567732], [5.54325, 5.205697, 13.489693], [0.31, 2.184279, 18.085582], [-1.434417, 3.191419, 17.007543], [-1.434417, 3.191419, 14.567732], [0.31, 2.184279, 13.489693], [3.798834, 2.184279, 18.085582], [2.054417, 3.191419, 17.007543], [2.054417, 3.191419, 14.567732], [3.798834, 2.184279, 13.489693], [7.287668, 2.184279, 18.085582], [5.54325, 3.191419, 17.007543], [5.54325, 3.191419, 14.567732], [7.287668, 2.184279, 13.489693], [-3.178834, 8.227116, 18.085582], [0.31, 0.17, 17.007543], [0.31, 0.17, 14.567732], [-3.178834, 8.227116, 13.489693], [0.309999, 8.227116, 18.085582], [3.798834, 0.17, 17.007543], [3.798834, 0.17, 14.567732], [0.309999, 8.227116, 13.489693], [3.798833, 8.227116, 18.085582], [7.287668, 0.17, 17.007543], [7.287668, 0.17, 14.567732], [3.798833, 8.227116, 13.489693]]}, "relaxed": {"symbols": ["H", "Si", "Si", "H", "H", "Si", "Si", "H", "H", "Si", "Si", "H", "H", "Si", "Si", "H", "H", "Si", "Si", "H", "H", "Si", "Si", "H", "H", "Si", "Si", "H", "S", "Ga", "Ga", "S", "S", "Ga", "Ga", "S", "S", "Ga", "Ga", "S", "S", "Ga", "Ga", "S", "S", "Ga", "Ga", "S", "S", "Ga", "Ga", "S", "S", "Ga", "Ga", "S", "S", "Ga", "Ga", "S", "S", "Ga", "Ga", "S"], "cell": [[10.466501, 0.0, 0.0], [-5.233252, 9.064256, 0.0], [0.0, 0.0, 25.09202]], "positions": [[6.728472, 1.29558, 7.000607], [6.728654, 1.295817, 8.493397], [4.486543, 0.861485, 9.181226], [4.486967, 0.861125, 10.674524], [5.980981, 5.178632, 7.0], [5.980738, 5.178481, 8.492855], [3.738399, 4.747365, 9.182012], [3.739418, 4.746843, 10.675484], [2.992653, 2.589706, 7.000089], [2.99232, 2.589194, 8.492966], [0.750034, 2.158355, 9.17433], [0.752155, 2.157631, 10.665115], [0.000345, -0.001074, 7.000054], [0.00032, -0.000522, 8.492469], [2.988606, 8.633185, 9.177706], [2.986551, 8.634738, 10.669744], [2.243652, 6.473542, 7.001143], [2.243354, 6.474128, 8.494331], [0.001386, 6.042751, 9.182536], [0.002307, 6.043315, 10.676469], [-0.747142, 3.885157, 7.000844], [-0.746388, 3.884867, 8.493774], [7.477528, 3.454635, 9.180309], [7.477098, 3.45633, 10.673297], [-1.494469, 7.768712, 7.001411], [-1.494628, 7.768394, 8.494728], [-3.738123, 7.335114, 9.178847], [-3.739923, 7.333139, 10.671223], [-1.435323, 5.205781, 18.091961], [-3.18045, 6.212746, 16.976777], [-3.178763, 6.213622, 14.542877], [-1.436238, 5.205371, 13.422906], [2.053231, 5.205776, 18.09196], [0.308039, 6.212629, 16.976573], [0.309436, 6.214041, 14.541681], [2.05287, 5.206789, 13.422439], [5.542537, 5.205496, 18.091773], [3.797026, 6.211983, 16.976991], [3.799333, 6.211116, 14.54339], [5.545603, 5.206754, 13.421028], [0.308912, 2.184363, 18.09168], [-1.436855, 3.19151, 16.977614], [-1.438045, 3.193851, 14.546517], [0.306509, 2.185008, 13.439038], [3.798025, 2.184208, 18.091847], [2.052761, 3.191523, 16.977323], [2.0557, 3.194628, 14.545448], [3.797028, 2.187496, 13.424031], [7.286531, 2.183783, 18.091827], [5.541582, 3.191181, 16.976666], [5.543231, 3.193047, 14.541952], [7.287759, 2.17985, 13.426943], [-3.179156, 8.226964, 18.091872], [0.308539, 0.169527, 16.978275], [0.311155, 0.170046, 14.549341], [-3.175634, 8.232295, 13.430748], [0.309119, 8.226701, 18.09202], [3.797827, 0.169977, 16.976984], [3.801612, 0.172711, 14.543752], [0.311607, 8.227304, 13.421005], [3.797906, 8.226573, 18.091822], [7.28587, 0.169155, 16.977168], [7.286942, 0.169118, 14.544623], [3.803962, 8.225277, 13.432472]]}}, "run_times": ["r²SCAN+rVV10 relaxation of a free sheet in VASP, on 8×8 k-points (4 atoms): 206 s on 16 vCPUs (AMD EPYC).", "r²SCAN and HSE06 bands of a free sheet in VASP, on 12×12 k-points (4 atoms): 108 s on 16 vCPUs (Intel Xeon).", "r²SCAN bands of a free sheet with spin–orbit coupling in VASP, on 24×24 k-points (4 atoms): 93 s on 16 vCPUs (AMD EPYC).", "r²SCAN+rVV10 relaxation of a free sheet in VASP, on 9×9 k-points (4 atoms): 364 s on 16 vCPUs (AMD EPYC).", "r²SCAN and HSE06 bands of a free sheet in VASP, on 18×18 k-points (4 atoms): 616 s on 16 vCPUs (AMD EPYC).", "r²SCAN bands of a free sheet with spin–orbit coupling in VASP, on 36×36 k-points (4 atoms): 1,015 s on 16 vCPUs (AMD EPYC).", "r²SCAN+rVV10 search for the stack's spacing in VASP, on 2×2 k-points (64 atoms): 588 s on 16 vCPUs (Intel Xeon).", "r²SCAN+rVV10 relaxation of the stack in VASP, on 2×2 k-points (64 atoms): 2,483 s on 16 vCPUs (AMD EPYC).", "r²SCAN+rVV10 energy and dipole of the stack in VASP, on 2×2 k-points (64 atoms): 488 s on 16 vCPUs (AMD EPYC).", "r²SCAN+rVV10 energy and dipole of the stack's lower sheet in VASP, on 2×2 k-points (28 atoms): 235 s on 16 vCPUs (Intel Xeon).", "r²SCAN+rVV10 energy and dipole of the stack's upper sheet in VASP, on 2×2 k-points (36 atoms): 993 s on 16 vCPUs (AMD EPYC)."]}